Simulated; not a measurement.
{"formula": "La3Ir", "space_group": "Pnma", "property": "orbital make-up of the electronic states", "method": {"name": "r²SCAN, with Löwdin's projections of the states", "program": "our DFT code", "known_error": "In our tests on 61 crystals, our DFT code and VASP agreed within 0.05 eV on a centre and 1 point on a share nine times in ten, but another choice of orbitals often changes a share by 10 to 60% of itself, and typically moves a centre by 0.1 eV, or by 0.3 for an early metal's d and 0.7 for a metal's p."}, "notes": ["Our DFT code projects the states on free atoms' orbitals, made orthogonal by Löwdin's method, and our own script averages over energy, so counts and shares are approximate.", "A shell's centre is the mean energy of the middle 80% of its filled states, over all its element's atoms, and its marks are the means around their 10% and 90% points. Its count includes its share of the bonds, so a formally empty shell has one too.", "Energies are from the Fermi level, and states are counted down to −12 eV, or −17 for La 5d. A shell may have gaps between its marks, so its centre is a mean and needn't be a level. Weight in a distant band can pull a mark far out, and the centre too.", "Densities of states are of both spins, and are converged to about 5%, except beside narrow peaks and in dips. Those at the Fermi level are averaged over about 0.1 eV, so beside a steep edge they take in its tail.", "The rest of the states lies in shells that aren't named, such as most elements' outer s, or in no orbital, as between the atoms. Most metals' empty p shells aren't projected on, so their neighbours' counts and shares take in part of that weight.", "The d shell of La is wide enough to take in part of the neighbours' states, so its weight in the filled states and at the Fermi level can be too high.", "The f shell of La is empty in the free atom, so its count is mixed in from other states, and its weight in the filled states and at the Fermi level depends much on the projection.", "These states are calculated without spin–orbit coupling, which would split Ir 5d."], "caution": "The crystal's structure or ground state is in some doubt; see the notes after the results.", "values": {"filled_shells": {"La 5d": {"electrons_per_atom": 2.2, "centre_eV": -1.59, "lower_mark_eV": -3.4, "upper_mark_eV": -0.2}, "La 4f": {"electrons_per_atom": 0.2, "centre_eV": -1.74, "lower_mark_eV": -3.1, "upper_mark_eV": -0.2}, "Ir 5d": {"electrons_per_atom": 7.9, "centre_eV": -2.72, "lower_mark_eV": -3.2, "upper_mark_eV": -2.1}}, "states_at_the_fermi_level_per_eV_per_atom": 0.98, "mean_states_per_eV_per_atom_in_ranges_from_the_fermi_level": {"−1.5 to 0 eV": 0.9, "−0.3 to 0 eV": 0.98, "0 to 0.3 eV": 1.02, "0 to 1.5 eV": 1.35}, "shares_at_the_fermi_level_percent": {"La 5d": 73, "La 4f": 7, "Ir 5d": 6, "the rest": 14}, "states_at_the_fermi_level_per_eV_per_atom_of_its_element": {"La 5d": 0.96, "La 4f": 0.088, "Ir 5d": 0.22}}, "structure": {"cell": {"a": 7.391, "b": 10.252, "c": 6.72}, "sites": [["La", "4c", 0.0483, 0.25, 0.1472], ["La", "8d", 0.1598, 0.0688, 0.6756], ["Ir", "4c", 0.3751, 0.25, 0.9345]], "relaxed_in": "r²SCAN", "starting_structure": "a calculated one from the Materials Project"}, "ground_state": {"method": "r²SCAN", "program": "our DFT code", "energy_above_hull_meV_per_atom": 0, "magnetic_order": "ferromagnetic"}, "notes_on_the_results": {"notes": ["Within 1.5 eV of the Fermi level the density of states, per eV and atom and averaged over about 0.1 eV, is highest (1.70) at +1.40 eV. Within 1.5 eV of the Fermi level it is lowest (0.52) at the lower end of that range.", "The remaining notes are on the crystal's structure and ground state.", "DFT often gives a metal weak moments that the real one lacks, so this one's may not be real."]}, "run_times": {"this_property": ["Our DFT code, r²SCAN single point with density of states (16 atoms, 120 k-points, 630-point k-mesh for the density of states, spin-polarised): 3.5 min on 16 vCPUs (Intel Xeon)."]}}